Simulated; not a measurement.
{"series": "Selective deposition: each precursor on a layer of aniline on bare tetragonal W₂N(001), of the β-Mo₂N type", "what_changes": "the precursor", "about": "These values are gathered from the members' own records, and the series may have further members that aren't given here. A pair of members is compared in the methods that have both. The methods disagree on it if two put it in opposite orders, each by more than any stated margin, and it's otherwise too close to tell if one is within that margin. Signs are counted likewise. A percentage is null where the mean size is within the margin. Agreement between methods doesn't show that they're right.", "quantities": [{"quantity": "the whole precursor's adsorption energy on the full layer, in eV", "methods_and_checks": ["Plane-wave PAW DFT on slabs in the DFT code. Learned potentials proposed the structures, r²SCAN+rVV10 converged them, and any other method is a single point on those. Energies have no zero-point terms. Each member has the fastest of its searched reactions, by transition-state theory at 250 °C and 10 Pa, so the sort can change along the series. A product can fall back until its by-product leaves, or until a further step uses it up, which is assumed to take a second. An H atom that splits off an arriving molecule on a metal is assumed not to return. The layer is one packing in a small periodic cell, on an ideal slab, and a missing molecule repeats in every cell. A real layer has a range of gaps, and boundaries and dirt, and can spread aside to make room. A co-reactant can also change it, as by hydrolysing a silane's remaining ligands. So these numbers don't say whether a real film grows. No barrier in a layer has been checked against a measurement. Forty cases on layers were searched again, from another seed and with twice the effort. In r²SCAN+rVV10, 76 bound states moved by 0.06 eV on average (5% of the binding), and three were lower by 0.2 to 0.9 eV. 126 reactions' tops moved by 0.15 eV (13% of their mean distance from the gas's level): 12 were lower by 0.2 to 1.3 eV, and 14 higher by 0.2 to 1.0. So the fastest rate at 250 °C moved over a hundredfold on 17 of 75 faces. Both searches share their potentials and their rules for sites, and can miss the same path. These are calculated steps on ideal slabs, and no forecast of whether or where a film grows, even where the methods agree. A rule that we built on such steps called 22 of 50 published cases of selective deposition rightly (44%), where always saying “no selectivity” gets 25."], "members": [{"member": "Hf(NMe₂)₄ [tetrakis(dimethylamido)hafnium]", "r²SCAN+rVV10": -0.91, "rev-vdW-DF2": -0.77, "optB88-vdW": -1.07}, {"member": "HfCl₄ [hafnium tetrachloride]", "r²SCAN+rVV10": -1.08, "rev-vdW-DF2": -0.93, "optB88-vdW": -1.2}, {"member": "MoCl₅ [molybdenum pentachloride]", "note": "It's held by a transfer of charge, with no bond, and so this depends on its coverage.", "r²SCAN+rVV10": -1.87, "rev-vdW-DF2": -1.44, "optB88-vdW": -1.7}, {"member": "MoO₂Cl₂ [dichlorodioxomolybdenum]", "r²SCAN+rVV10": -1.34, "rev-vdW-DF2": -0.85, "optB88-vdW": -1.05}, {"member": "Ru(EtCp)₂ [bis(ethylcyclopentadienyl)ruthenium]", "r²SCAN+rVV10": -0.91, "rev-vdW-DF2": -0.79, "optB88-vdW": -1.07}, {"member": "Ru(tmm)(CO)₃ [tricarbonyl(trimethylenemethane)ruthenium]", "r²SCAN+rVV10": -0.55, "rev-vdW-DF2": -0.44, "optB88-vdW": -0.62}], "agreement": {"margin": 0.1, "all methods": {"on_each_member's_sign": {"agree": 6, "disagree": 0}, "on_each_pair's_order": {"agree": 11, "disagree": 1, "too_close_to_tell": 3}}, "rev-vdW-DF2 against r²SCAN+rVV10": {"on_each_member's_sign": {"agree": 6, "disagree": 0}, "on_each_pair's_order": {"agree": 11, "disagree": 0, "too_close_to_tell": 4}, "mean_difference": 0.24, "mean_absolute_difference_as_percent_of_the_mean_size": 21.6, "mean_absolute_difference_in_changes_between_members_as_percent_of_their_mean_size": 35.2}, "optB88-vdW against r²SCAN+rVV10": {"on_each_member's_sign": {"agree": 6, "disagree": 0}, "on_each_pair's_order": {"agree": 11, "disagree": 1, "too_close_to_tell": 3}, "mean_difference": -0.00833, "mean_absolute_difference_as_percent_of_the_mean_size": 14.6, "mean_absolute_difference_in_changes_between_members_as_percent_of_their_mean_size": 40.8}}}, {"quantity": "the energy of the fastest reaction's top on the full layer, from the reactants, in eV", "methods_and_checks": ["Plane-wave PAW DFT on slabs in the DFT code. Learned potentials proposed the structures, r²SCAN+rVV10 converged them, and any other method is a single point on those. Energies have no zero-point terms. Each member has the fastest of its searched reactions, by transition-state theory at 250 °C and 10 Pa, so the sort can change along the series. A product can fall back until its by-product leaves, or until a further step uses it up, which is assumed to take a second. An H atom that splits off an arriving molecule on a metal is assumed not to return. The layer is one packing in a small periodic cell, on an ideal slab, and a missing molecule repeats in every cell. A real layer has a range of gaps, and boundaries and dirt, and can spread aside to make room. A co-reactant can also change it, as by hydrolysing a silane's remaining ligands. So these numbers don't say whether a real film grows. No barrier in a layer has been checked against a measurement. Forty cases on layers were searched again, from another seed and with twice the effort. In r²SCAN+rVV10, 76 bound states moved by 0.06 eV on average (5% of the binding), and three were lower by 0.2 to 0.9 eV. 126 reactions' tops moved by 0.15 eV (13% of their mean distance from the gas's level): 12 were lower by 0.2 to 1.3 eV, and 14 higher by 0.2 to 1.0. So the fastest rate at 250 °C moved over a hundredfold on 17 of 75 faces. Both searches share their potentials and their rules for sites, and can miss the same path. These are calculated steps on ideal slabs, and no forecast of whether or where a film grows, even where the methods agree. A rule that we built on such steps called 22 of 50 published cases of selective deposition rightly (44%), where always saying “no selectivity” gets 25."], "members": [{"member": "Hf(NMe₂)₄ [tetrakis(dimethylamido)hafnium]", "note": "[C₆H₅N]H* + Hf(NMe₂)₄ → [C₆H₅N]Hf(NMe₂)₃* + HNMe₂, where the inhibitor's group is in square brackets. Somewhere on its path other bonds changed too, or an inhibitor was pushed up.", "r²SCAN+rVV10": 0.0, "rev-vdW-DF2": 0.09, "optB88-vdW": -0.27}, {"member": "HfCl₄ [hafnium tetrachloride]", "note": "[C₆H₅N]H* + HfCl₄ → [C₆H₅N]HfCl₃* + HCl, where the inhibitor's group is in square brackets. Somewhere on its path other bonds changed too, or an inhibitor was pushed up.", "r²SCAN+rVV10": 0.45, "rev-vdW-DF2": 0.48, "optB88-vdW": 0.22}, {"member": "MoCl₅ [molybdenum pentachloride]", "note": "[C₆H₅N]H* + MoCl₅ → [C₆H₅N]MoCl₄* + HCl, where the inhibitor's group is in square brackets. Somewhere on its path other bonds changed too, or an inhibitor was pushed up.", "r²SCAN+rVV10": -1.07, "rev-vdW-DF2": -0.93, "optB88-vdW": -1.18}, {"member": "MoO₂Cl₂ [dichlorodioxomolybdenum]", "note": "[C₆H₅N]H* + MoO₂Cl₂ → [C₆H₅N]MoO₂Cl* + HCl, where the inhibitor's group is in square brackets. Its top is a constrained structure, and no saddle.", "r²SCAN+rVV10": 0.59, "rev-vdW-DF2": 0.73, "optB88-vdW": 0.56}, {"member": "Ru(EtCp)₂ [bis(ethylcyclopentadienyl)ruthenium]", "note": "[C₆H₅N]H* + Ru(EtCp)₂ → [C₆H₅N]Ru(EtCp)* + EtCpH, where the inhibitor's group is in square brackets. Somewhere on its path other bonds changed too, or an inhibitor was pushed up.", "r²SCAN+rVV10": 1.97, "rev-vdW-DF2": 1.85, "optB88-vdW": 1.47}, {"member": "Ru(tmm)(CO)₃ [tricarbonyl(trimethylenemethane)ruthenium]", "note": "Ru(tmm)(CO)₃ → C₇H₅O₃Ru* + H*, by C–H scission, on the face's metal atoms. Somewhere on its path other bonds changed too, or an inhibitor was pushed up.", "r²SCAN+rVV10": 1.33, "rev-vdW-DF2": 1.54, "optB88-vdW": 1.32}], "agreement": {"margin": 0.1, "all methods": {"on_each_member's_sign": {"agree": 5, "disagree": 0, "too_close_to_tell": 1}, "on_each_pair's_order": {"agree": 15, "disagree": 0}}, "rev-vdW-DF2 against r²SCAN+rVV10": {"on_each_member's_sign": {"agree": 5, "disagree": 0, "too_close_to_tell": 1}, "on_each_pair's_order": {"agree": 15, "disagree": 0}, "mean_difference": 0.0817, "mean_absolute_difference_as_percent_of_the_mean_size": 13.5, "mean_absolute_difference_in_changes_between_members_as_percent_of_their_mean_size": 10.5}, "optB88-vdW against r²SCAN+rVV10": {"on_each_member's_sign": {"agree": 5, "disagree": 0, "too_close_to_tell": 1}, "on_each_pair's_order": {"agree": 15, "disagree": 0}, "mean_difference": -0.192, "mean_absolute_difference_as_percent_of_the_mean_size": 21.3, "mean_absolute_difference_in_changes_between_members_as_percent_of_their_mean_size": 17.0}}}, {"quantity": "the whole precursor's adsorption energy on the layer with one molecule missing, in eV", "methods_and_checks": ["Plane-wave PAW DFT on slabs in the DFT code. Learned potentials proposed the structures, r²SCAN+rVV10 converged them, and any other method is a single point on those. Energies have no zero-point terms. Each member has the fastest of its searched reactions, by transition-state theory at 250 °C and 10 Pa, so the sort can change along the series. A product can fall back until its by-product leaves, or until a further step uses it up, which is assumed to take a second. An H atom that splits off an arriving molecule on a metal is assumed not to return. The layer is one packing in a small periodic cell, on an ideal slab, and a missing molecule repeats in every cell. A real layer has a range of gaps, and boundaries and dirt, and can spread aside to make room. A co-reactant can also change it, as by hydrolysing a silane's remaining ligands. So these numbers don't say whether a real film grows. No barrier in a layer has been checked against a measurement. Forty cases on layers were searched again, from another seed and with twice the effort. In r²SCAN+rVV10, 76 bound states moved by 0.06 eV on average (5% of the binding), and three were lower by 0.2 to 0.9 eV. 126 reactions' tops moved by 0.15 eV (13% of their mean distance from the gas's level): 12 were lower by 0.2 to 1.3 eV, and 14 higher by 0.2 to 1.0. So the fastest rate at 250 °C moved over a hundredfold on 17 of 75 faces. Both searches share their potentials and their rules for sites, and can miss the same path. These are calculated steps on ideal slabs, and no forecast of whether or where a film grows, even where the methods agree. A rule that we built on such steps called 22 of 50 published cases of selective deposition rightly (44%), where always saying “no selectivity” gets 25."], "members": [{"member": "Hf(NMe₂)₄ [tetrakis(dimethylamido)hafnium]", "r²SCAN+rVV10": -2.44, "rev-vdW-DF2": -1.89, "optB88-vdW": -2.1}, {"member": "HfCl₄ [hafnium tetrachloride]", "r²SCAN+rVV10": -3.08, "rev-vdW-DF2": -2.57, "optB88-vdW": -2.61}, {"member": "MoCl₅ [molybdenum pentachloride]", "r²SCAN+rVV10": -6.0, "rev-vdW-DF2": -5.33, "optB88-vdW": -5.34}, {"member": "MoO₂Cl₂ [dichlorodioxomolybdenum]", "r²SCAN+rVV10": -6.13, "rev-vdW-DF2": -5.32, "optB88-vdW": -5.4}, {"member": "Ru(EtCp)₂ [bis(ethylcyclopentadienyl)ruthenium]", "r²SCAN+rVV10": -1.19, "rev-vdW-DF2": -0.85, "optB88-vdW": -1.02}, {"member": "Ru(tmm)(CO)₃ [tricarbonyl(trimethylenemethane)ruthenium]", "r²SCAN+rVV10": -2.11, "rev-vdW-DF2": -1.71, "optB88-vdW": -1.79}], "agreement": {"margin": 0.1, "all methods": {"on_each_member's_sign": {"agree": 6, "disagree": 0}, "on_each_pair's_order": {"agree": 14, "disagree": 0, "too_close_to_tell": 1}}, "rev-vdW-DF2 against r²SCAN+rVV10": {"on_each_member's_sign": {"agree": 6, "disagree": 0}, "on_each_pair's_order": {"agree": 14, "disagree": 0, "too_close_to_tell": 1}, "mean_difference": 0.547, "mean_absolute_difference_as_percent_of_the_mean_size": 15.7, "mean_absolute_difference_in_changes_between_members_as_percent_of_their_mean_size": 8.6}, "optB88-vdW against r²SCAN+rVV10": {"on_each_member's_sign": {"agree": 6, "disagree": 0}, "on_each_pair's_order": {"agree": 14, "disagree": 0, "too_close_to_tell": 1}, "mean_difference": 0.448, "mean_absolute_difference_as_percent_of_the_mean_size": 12.8, "mean_absolute_difference_in_changes_between_members_as_percent_of_their_mean_size": 10.7}}}, {"quantity": "the energy of the fastest reaction's top on the layer with one molecule missing, from the reactants, in eV", "methods_and_checks": ["Plane-wave PAW DFT on slabs in the DFT code. Learned potentials proposed the structures, r²SCAN+rVV10 converged them, and any other method is a single point on those. Energies have no zero-point terms. Each member has the fastest of its searched reactions, by transition-state theory at 250 °C and 10 Pa, so the sort can change along the series. A product can fall back until its by-product leaves, or until a further step uses it up, which is assumed to take a second. An H atom that splits off an arriving molecule on a metal is assumed not to return. The layer is one packing in a small periodic cell, on an ideal slab, and a missing molecule repeats in every cell. A real layer has a range of gaps, and boundaries and dirt, and can spread aside to make room. A co-reactant can also change it, as by hydrolysing a silane's remaining ligands. So these numbers don't say whether a real film grows. No barrier in a layer has been checked against a measurement. Forty cases on layers were searched again, from another seed and with twice the effort. In r²SCAN+rVV10, 76 bound states moved by 0.06 eV on average (5% of the binding), and three were lower by 0.2 to 0.9 eV. 126 reactions' tops moved by 0.15 eV (13% of their mean distance from the gas's level): 12 were lower by 0.2 to 1.3 eV, and 14 higher by 0.2 to 1.0. So the fastest rate at 250 °C moved over a hundredfold on 17 of 75 faces. Both searches share their potentials and their rules for sites, and can miss the same path. These are calculated steps on ideal slabs, and no forecast of whether or where a film grows, even where the methods agree. A rule that we built on such steps called 22 of 50 published cases of selective deposition rightly (44%), where always saying “no selectivity” gets 25."], "members": [{"member": "Hf(NMe₂)₄ [tetrakis(dimethylamido)hafnium]", "note": "Hf(NMe₂)₄ → C₈H₂₃HfN₄* + H*, by C–H scission, on the face's metal atoms.", "r²SCAN+rVV10": -2.0, "rev-vdW-DF2": -1.52, "optB88-vdW": -1.7}, {"member": "HfCl₄ [hafnium tetrachloride]", "note": "HfCl₄ → HfCl₃* + Cl*. Somewhere on its path other bonds changed too, or an inhibitor was pushed up.", "r²SCAN+rVV10": -3.08, "rev-vdW-DF2": -2.71, "optB88-vdW": -2.74}, {"member": "MoCl₅ [molybdenum pentachloride]", "note": "MoCl₅ → MoCl₄* + Cl*. Its top is a constrained structure, and no saddle. Somewhere on its path inhibitors have moved across the face, with no barrier calculated for that. Somewhere on its path other bonds changed too, or an inhibitor was pushed up.", "r²SCAN+rVV10": -4.93, "rev-vdW-DF2": -4.3, "optB88-vdW": -4.29}, {"member": "MoO₂Cl₂ [dichlorodioxomolybdenum]", "note": "MoO₂Cl₂ → its products* (Mo–Cl parted). It's taken to have no barrier, which DFT didn't test."}, {"member": "Ru(EtCp)₂ [bis(ethylcyclopentadienyl)ruthenium]", "note": "Ru(EtCp)₂ → C₁₄H₁₇Ru* + H*, by C–H scission, on the face's metal atoms.", "r²SCAN+rVV10": -0.67, "rev-vdW-DF2": -0.37, "optB88-vdW": -0.51}, {"member": "Ru(tmm)(CO)₃ [tricarbonyl(trimethylenemethane)ruthenium]", "note": "Ru(tmm)(CO)₃ → C₇H₅O₃Ru* + H*, by C–H scission, with the H going to an inhibitor's N. ", "r²SCAN+rVV10": -1.1, "rev-vdW-DF2": -0.75, "optB88-vdW": -0.83}], "agreement": {"margin": 0.1, "all methods": {"on_each_member's_sign": {"agree": 5, "disagree": 0}, "on_each_pair's_order": {"agree": 10, "disagree": 0}}, "rev-vdW-DF2 against r²SCAN+rVV10": {"on_each_member's_sign": {"agree": 5, "disagree": 0}, "on_each_pair's_order": {"agree": 10, "disagree": 0}, "mean_difference": 0.426, "mean_absolute_difference_as_percent_of_the_mean_size": 18.1, "mean_absolute_difference_in_changes_between_members_as_percent_of_their_mean_size": 7.5}, "optB88-vdW against r²SCAN+rVV10": {"on_each_member's_sign": {"agree": 5, "disagree": 0}, "on_each_pair's_order": {"agree": 10, "disagree": 0}, "mean_difference": 0.342, "mean_absolute_difference_as_percent_of_the_mean_size": 14.5, "mean_absolute_difference_in_changes_between_members_as_percent_of_their_mean_size": 9.8}}}]}